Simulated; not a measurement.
{"fragment": "SiCl4", "formula": "SiCl4", "covered_by": "CH2CHCH2*, 4 in the cell, or 3.4 a nm²", "face": "CoSi(100)", "about": "Part of a network of reactions for the thermal atomic layer deposition of CoSi on itself. The slab was cut from the crystal at rev-vdW-DF2's lattice (a = 4.419 Å), and is 7.5 Å thick, with its lowest 50% of atoms held and Co and Si outermost. In rev-vdW-DF2 it had the lowest surface energy, by only 1 to 3%, of 29 endings of 6 low-index faces that aren't polar, each in its smallest cell, at chemical potentials midway between those of the film's equilibria with its two neighbouring solids. In rev-vdW-DF2's tests of this slab with Cl, CO and an adatom, a finer k-mesh than the energies' moved an energy of adsorption by up to 0.008 eV (0.5%), a wider cell (where the site was the same) by 0.005 eV (0.3%), and more held layers by 0.01 eV (0.7%), where the percentages are of those energies' mean size. The clean slab has no moment in rev-vdW-DF2, but r²SCAN+rVV10 has a magnetic state that is 20 meV an atom lower, which isn't used.", "method": "Plane-wave PAW DFT in our DFT code. rev-vdW-DF2 made the structures and vibrations, from starts that learned potentials proposed, and r²SCAN+rVV10, optB88-vdW and RPBE are single points on those structures. optB88-vdW is close kin to rev-vdW-DF2, so their agreement shows little. RPBE has no dispersion, so it binds large fragments too weakly, to the slab and to each other. A star marks what is adsorbed. Energies are electronic, with no zero-point energy unless they say so. PET-MAD ran with D3 dispersion. The slab is Co48Si48, with its lowest 48 atoms held, in a cell of 1.17 nm² by 27.5 Å, with a dipole correction. Its k-mesh is 2×2 shifted for structures and 3×3 for energies, which are extrapolated from a Gaussian smearing of 0.2 eV. Each energy had a search for lower electronic states. rev-vdW-DF2's also tested for a magnet, and the other methods have spin only where it found one. In a bond or a structure the slab's atoms are marked (s) and the layer's (l), and z is from the slab's highest atom under the layer alone. Atoms count as bonded within 1.22 times the sum of their covalent radii plus 0.1 Å, and hollows of different stacking aren't told apart. Wavenumbers are with the slab held still, so by the reduced mass the stretch of a bond to one of its atoms is too low, by up to about half where that atom is much the lighter. The layer is held still too, so the stretch of a heavy atom's bond to one of its light atoms can be several times too low. The layer's copies are spectators, and whatever the equation names is added to them. Every structure has that same count, which stay whole on the slab but are arranged anew, and its energy is taken against the layer alone, as its own search arranged it, which needn't be the lowest way. What is added can squeeze the spectators into the rest of a small cell, which can cost more than on a wide face at this coverage. Only a metal atom that is added, bare or in a complex, may bond to spectators, and not if one of its ligands is their like. Any other bond to one counts as another species, and so as another step. Whether such a layer would form, or last at a process's temperature, isn't tested here.", "the_layer_alone_in_rev-vdW-DF2": {"copies_by_their_bonds": {"C to 1 Co (×2); C to 1 Si": 4}}, "known_errors": ["Against 9 binding energies of H, O and small molecules on Ru, Rh and Ir, derived from measurements, the mean absolute error was 0.33 eV (29% of the mean size) in rev-vdW-DF2, 0.49 (43%) in r²SCAN+rVV10, 0.33 (29%) in optB88-vdW and 0.29 (25%) in RPBE. In rev-vdW-DF2, all of them were too strong. RPBE's error is mostly that of NH₃ and two alkanes, which it binds too weakly or not at all. In rev-vdW-DF2, 7 differences between them of over 0.2 eV (0.61 on average) were 25% off, and 100% had the right sign. So rev-vdW-DF2 missed our pass mark (0.2 eV and 25%, with differences under 50% off and 85% right in sign). Trends between faces are barely tested. No measured case had a halogen, a precursor or a large ligand, or was on Mo or a compound.", "That check is of clean faces. Among spectators only two values were checked, water's binding among O on Ru and CO's barrier to burning among O on Rh (with 0.44 of a layer, against the measured 0.5), and the mean absolute error was 0.18 eV (20% of the mean size) in rev-vdW-DF2, 0.33 (37%) in r²SCAN+rVV10, 0.18 (21%) in optB88-vdW and 0.27 (30%) in RPBE. These are too few for a pass.", "A lower arrangement may exist. A fragment that is no step's reactant has seldom had such a start.", "Of 161 random states and tops on covered faces, a search twice as long from another seed found one lower by over 0.1 eV for 29 (18%), by 1.12 eV at most, and only a higher one for 25. It found one for 1 of the 2 that had none.", "In 14 random cases with no spin in the narrower cells, VASP's r²SCAN+rVV10 gave the saddles' heights over their two ends within 0.008 eV of this program's on average (1.0% of their mean size), and 0.04 eV at worst."], "search": "The learned potential PET-MAD relaxed 56 starts, and then 48 changes to the lowest. The starts brought the free molecule down onto the layer or into a hole in it, or took its poses from the clean face, so a lower form may lie behind a barrier. Another learned potential relaxed the lowest again. DFT relaxed 5 of the proposed structures.", "reaction": "SiCl4(g) → SiCl4*", "its_energy_eV": {"covered": {"rev-vdW-DF2": -0.37, "r²SCAN+rVV10": -0.43, "optB88-vdW": -0.55, "RPBE": 0.35, "range": "0.90 eV, 212% of their mean size (0.18 eV without RPBE)", "signs": "differ, but only by RPBE's"}, "clean": {"rev-vdW-DF2": -0.63, "r²SCAN+rVV10": -0.74, "optB88-vdW": -0.71, "RPBE": 0.26}}, "rise_from_the_clean_face_eV": {"rev-vdW-DF2": 0.26, "r²SCAN+rVV10": 0.31, "optB88-vdW": 0.17, "RPBE": 0.09, "range": "0.22 eV, 106% of their mean size (0.14 eV without RPBE)", "signs": "agree"}, "in_rev-vdW-DF2": {"bonded": "it lies clear of the slab", "bonded_on_the_clean_face": "Cl to 1 Co", "bonds_to_the_slab_Å": "none, and the nearest contact is 3.94 Å", "own_bonds_Å": {"Cl1–Si2": 2.03, "Si2–Cl3": 2.04, "Si2–Cl4": 2.04, "Si2–Cl5": 2.04}, "bader_charge_e": -0.01, "bader_charges_e": {"Cl1": -0.71, "Si2": 2.86, "Cl3": -0.72, "Cl4": -0.72, "Cl5": -0.72}, "work_function_eV": {"the_layer_alone": 4.07, "with_it": 4.05}, "wavenumbers_cm-1": "16 22 24 31 36 54 139 143 206 208 209 394 578 588 593", "to_the_nearest_spectators_Å": ["Cl5–H(l) 2.77", "Cl5–H(l) 2.84", "Si2–H(l) 3.28"], "structure_Å": "Cl1 0.00 0.00 5.30; Si2 -1.97 0.38 4.94; Cl3 -2.18 2.26 4.19; Cl4 -3.03 0.22 6.66; Cl5 -2.67 -0.97 3.58; H(l) -1.01 -2.78 2.30; H(l) -4.21 0.98 2.18; H(l) -0.62 0.78 1.97"}, "notes": ["SiCl4* is bound differently on the clean face (Cl to 1 Co), so the two faces' values are of unlike states."], "run_times": ["a search for a fragment's layers with the learned potential PET-MAD (176 atoms): 5,891 s on 16 vCPUs (AMD EPYC).", "anneals by molecular dynamics, and relaxations with a learned potential, and not DFT (128 atoms): 136 s on one shared H100.", "relaxations with a learned potential, and not DFT, 2 runs (128 to 133 atoms): 2 s each on one shared H100.", "rev-vdW-DF2 relaxation of a slab in our DFT code, 10 runs (128 to 133 atoms): 83 to 847 s each on 16 vCPUs (AMD EPYC, Intel Xeon).", "rev-vdW-DF2 single point on a slab in our DFT code, with a search for lower electronic states, 3 runs (128 to 133 atoms): 39 to 891 s each on 16 vCPUs (AMD EPYC, Intel Xeon).", "a search for a fragment's poses with the learned potential PET-MAD (101 atoms): 779 s on 16 vCPUs (AMD EPYC).", "a search for a fragment's poses among spectators with the learned potential PET-MAD (133 atoms): 493 s on 16 vCPUs (Intel Xeon).", "r²SCAN+rVV10 single point on a slab in our DFT code, with a search for lower electronic states, 2 runs (128 to 133 atoms): 236 to 453 s each on 16 vCPUs (AMD EPYC, Intel Xeon).", "optB88-vdW single point on a slab in our DFT code, with a search for lower electronic states, 2 runs (128 to 133 atoms): 114 to 140 s each on 16 vCPUs (AMD EPYC, Intel Xeon).", "RPBE single point on a slab in our DFT code, with a search for lower electronic states, 2 runs (128 to 133 atoms): 52 to 76 s each on 16 vCPUs (AMD EPYC).", "rev-vdW-DF2 force constants of an adsorbate by finite differences in our DFT code (133 atoms): 526 s on 16 vCPUs (AMD EPYC)."]}